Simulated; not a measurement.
{"material": "amorphous SiO₂/largely crystalline HfO₂ with an oxide layer of Pa", "family": "dipole layers between amorphous silica and largely crystalline hafnia", "design": {"dopant": "Pa", "codopant": null, "share": 50}, "added_cations_1e14_per_cm2": {"Pa": 7.26}, "method": "Learned potentials made this structure. NEP89 quenched the two films, and PET-MAD relaxed them, and then, with every mass set to 25 u, melted the middle of the stack at 5000 K, held it at 3200 K for 4.5 ps, cooled it to 1400 K in 9 ps and then to 100 K, and relaxed it. r²SCAN at 500 eV (PAW, Γ point, dipole correction) then relaxed it for up to 12 steps, towards 0.12 eV/Å. Atoms tagged 0 stayed where the potentials put them, and those tagged 2 moved as one body. The undoped stacks' and crystalline oxides' values were calculated beforehand in the DFT code, with the same PAW files. A threshold shift is the vacuum step of a blank, which is the same stack with a layer of HfO₂, less this stack's.", "check_against_measurements": "This method missed its check: for six elements, differences between mean shifts were 0.32 V off, where 0.25 was allowed and predicting no change gives 0.44. That supports a large change's direction, and not its size. The other quantities are unchecked. No measured shift was compared for Pa.", "limits": "There is no silicon channel, gate metal or fixed charge, and the layer was put at the interface by hand. The potentials have no explicit long-range electrostatics. PET-MAD's energies favour large dipoles more than r²SCAN's do, so it probably exaggerates differences between layers. The slab's free faces can set its gap. The melt's height is fixed by an assumed volume for each oxide, which the added thickness mostly repeats.", "note": "This is one small glass. Its step scatters from glass to glass by 0.6 to 1.2 V, depending on the layer, so only the mean of many is a prediction. A state's shares are as the DFT code divides it among the atoms, and another division would give other shares.", "zero_of_the_shifts": "The blank only adds HfO₂ to HfO₂, which should shift nothing, yet its vacuum step lies 0.26 ± 0.05 V from that of the stack with no layer, for an unknown cause. So the zero of these shifts is unsure by about that much, and those from the blank were mostly more negative than the measured ones.", "threshold_shift_of_all_cells_V": {"mean": -0.263, "standard_error": 0.056, "cells": 127, "mean_from_the_stack_with_no_layer": 0.001}, "r2SCAN": {"vacuum_step_hafnia_less_silica_eV": -2.074, "slab_gap_eV": 2.498, "highest_filled_state_shares": {"O": 0.94, "Si": 0.0, "Hf": 0.03, "Pa": 0.03}, "lowest_empty_state_shares": {"O": 0.12, "Si": 0.0, "Hf": 0.01, "Pa": 0.87}, "threshold_shift_V": 0.384, "largest_force_left_eV_per_angstrom": 0.061, "dopants": {"Pa": {"effective_coordination_number": 5.41, "oxygen_bond_angstrom": 2.189, "share_of_its_oxygens_on_Si": 0.35, "share_of_its_oxygens_on_Hf": 0.65}}, "Si_O_Si_bridges": 39, "oxygens_on_one_Si": 18, "O_O_bonds": 0}, "structure_from_the_learned_potentials": {"cell_angstrom": [10.5, 10.5, 30.0], "elements": "O O O O O O O O O Si O O Si Si O Si Si Si O O O O O O O Si O O O O O Si O O O O O O O O O O Si Si Si O Si O O O Si O O O Si Si O O Si Si Si O Si O Si Si O O Si O Si Si O Hf O O O O O O O Hf Hf O O O Hf Hf O Hf O O O Hf Hf O Hf O O O Hf O O O O O O Hf O O O O Hf O O Hf O Hf Hf O O O O Hf O Hf O O O O O Hf O Hf Hf O Hf Hf O Hf O Hf O O O Pa Pa O O O O O O O O O O Pa O Pa O O O O O Pa O O Pa Pa O Pa", "tags": "1001000100101011101011011101100011011110001100100000001011101111101100002221211212211121211222111111121212112122211111221221121112222212212221221111111111111111111111111111", "positions_angstrom": [[4.361, 2.993, 9.194], [7.977, 2.748, 7.109], [0.426, 9.484, 7.691], [5.948, 1.523, 14.101], [2.584, 2.646, 5.981], [4.185, 0.449, 6.442], [9.515, 9.741, 5.504], [1.67, 5.581, 10.142], [2.039, 4.202, 8.007], [7.746, 1.691, 8.304], [10.108, 1.809, 11.005], [6.371, 1.012, 7.847], [3.275, 1.746, 9.398], [0.568, 9.525, 6.064], [9.348, 4.216, 11.346], [5.107, 4.429, 9.605], [1.399, 6.263, 11.576], [9.56, 9.828, 8.479], [6.738, 10.085, 10.445], [1.297, 8.131, 5.567], [8.216, 6.226, 10.396], [4.206, 0.535, 9.958], [8.597, 4.931, 5.867], [1.19, 7.249, 16.621], [7.816, 2.368, 9.793], [4.983, 5.053, 12.759], [0.085, 3.268, 6.479], [4.18, 5.95, 20.544], [4.576, 6.629, 12.703], [8.351, 9.051, 7.723], [9.152, 0.88, 8.309], [5.559, 10.349, 7.1], [3.416, 1.438, 15.049], [10.377, 6.755, 11.587], [2.138, 6.81, 7.743], [2.196, 2.15, 10.524], [9.317, 9.481, 10.073], [3.63, 9.036, 13.329], [3.879, 4.071, 13.461], [9.245, 4.48, 8.451], [2.243, 1.184, 8.133], [7.773, 6.522, 7.818], [9.078, 5.775, 11.7], [0.027, 8.103, 17.377], [9.147, 3.828, 6.943], [1.614, 5.299, 5.684], [5.012, 1.613, 15.374], [8.038, 7.598, 5.482], [1.598, 0.23, 5.731], [6.657, 4.666, 9.078], [1.607, 3.85, 6.489], [4.051, 5.562, 9.001], [10.165, 6.702, 6.847], [6.602, 9.758, 5.96], [8.745, 2.707, 11.115], [1.216, 6.734, 6.408], [1.389, 2.158, 13.012], [2.649, 0.545, 18.819], [5.216, 9.759, 9.917], [2.69, 1.112, 6.564], [3.854, 7.959, 12.134], [0.833, 0.771, 15.355], [8.121, 9.612, 11.221], [4.628, 8.582, 10.861], [1.095, 1.524, 11.531], [8.066, 5.465, 8.999], [0.661, 4.753, 15.601], [8.59, 10.449, 12.556], [8.619, 6.443, 6.445], [5.19, 9.317, 8.332], [2.451, 5.576, 8.755], [8.099, 9.102, 6.111], [5.469, 3.846, 22.701], [4.0, 7.346, 24.088], [2.704, 2.1, 24.464], [2.722, 9.582, 16.047], [5.146, 9.096, 24.514], [7.703, 1.925, 16.178], [9.157, 8.215, 16.518], [7.999, 3.848, 22.511], [0.401, 1.725, 17.907], [6.586, 5.596, 22.992], [1.335, 2.099, 22.989], [7.747, 0.276, 18.287], [1.324, 5.688, 20.917], [9.238, 9.629, 20.299], [1.336, 9.098, 22.986], [0.452, 3.922, 20.077], [10.397, 2.096, 24.515], [1.851, 5.041, 17.334], [4.132, 8.595, 20.269], [2.705, 9.101, 24.461], [2.703, 5.602, 24.462], [3.999, 0.346, 24.091], [7.678, 3.816, 20.231], [4.042, 2.041, 21.044], [3.84, 0.232, 20.387], [1.502, 9.115, 20.803], [7.762, 9.904, 15.003], [6.633, 7.517, 15.542], [5.563, 7.184, 19.59], [2.75, 7.348, 22.504], [1.255, 2.058, 20.827], [5.144, 5.596, 24.514], [3.565, 5.964, 16.023], [7.954, 5.599, 24.468], [6.954, 2.057, 20.959], [7.937, 1.371, 13.996], [0.219, 3.849, 22.702], [7.474, 7.712, 18.765], [0.22, 7.348, 22.701], [10.398, 9.098, 24.514], [9.25, 7.348, 24.094], [5.544, 0.521, 19.379], [5.711, 5.843, 17.961], [3.985, 3.874, 20.378], [5.035, 8.348, 17.72], [7.421, 0.185, 20.318], [3.998, 3.845, 24.092], [8.0, 0.348, 22.509], [9.397, 2.614, 20.186], [7.956, 2.1, 24.469], [8.001, 7.347, 22.51], [6.324, 1.974, 17.876], [2.361, 3.174, 16.558], [6.587, 2.098, 22.994], [6.694, 8.909, 20.897], [5.433, 0.515, 16.564], [9.274, 5.223, 20.392], [2.749, 0.348, 22.505], [5.471, 0.348, 22.702], [9.252, 0.346, 24.092], [0.221, 0.348, 22.698], [1.335, 5.599, 22.988], [2.525, 7.312, 20.41], [5.146, 2.097, 24.518], [6.587, 9.097, 22.991], [2.112, 1.117, 16.822], [5.473, 7.347, 22.701], [9.249, 3.847, 24.095], [7.955, 9.1, 24.467], [3.261, 7.797, 16.816], [2.747, 3.848, 22.507], [10.397, 5.598, 24.516], [8.617, 6.062, 13.234], [7.004, 9.116, 16.896], [8.86, 7.334, 20.347], [5.265, 2.991, 16.332], [5.575, 3.442, 19.276], [6.123, 5.011, 13.922], [2.725, 6.795, 18.482], [7.797, 2.454, 12.367], [1.552, 5.201, 12.783], [2.438, 4.004, 19.136], [9.49, 2.668, 14.577], [10.266, 7.339, 18.826], [5.218, 4.547, 11.236], [5.936, 5.328, 16.011], [1.383, 10.465, 11.9], [8.663, 8.091, 13.981], [0.135, 8.683, 14.008], [0.106, 4.501, 18.156], [0.539, 9.572, 17.903], [2.345, 7.552, 11.708], [6.819, 5.803, 20.744], [1.86, 10.081, 13.968], [7.844, 3.334, 18.272], [8.002, 4.974, 16.075], [0.428, 0.443, 19.594], [1.984, 3.765, 14.273], [7.788, 8.226, 12.031], [9.282, 3.337, 16.494]]}, "structure_after_r2SCAN": {"cell_angstrom": [10.5, 10.5, 30.0], "elements": "O O O O O O O O O Si O O Si Si O Si Si Si O O O O O O O Si O O O O O Si O O O O O O O O O O Si Si Si O Si O O O Si O O O Si Si O O Si Si Si O Si O Si Si O O Si O Si Si O Hf O O O O O O O Hf Hf O O O Hf Hf O Hf O O O Hf Hf O Hf O O O Hf O O O O O O Hf O O O O Hf O O Hf O Hf Hf O O O O Hf O Hf O O O O O Hf O Hf Hf O Hf Hf O Hf O Hf O O O Pa Pa O O O O O O O O O O Pa O Pa O O O O O Pa O O Pa Pa O Pa", "tags": "1001000100101011101011011101100011011110001100100000001011101111101100002221211212211121211222111111121212112122211111221221121112222212212221221111111111111111111111111111", "positions_angstrom": [[4.389, 2.973, 9.033], [7.977, 2.748, 7.109], [0.426, 9.484, 7.691], [5.959, 1.456, 13.882], [2.584, 2.646, 5.981], [4.185, 0.449, 6.442], [9.515, 9.741, 5.504], [1.664, 5.581, 10.136], [2.039, 4.202, 8.007], [7.746, 1.691, 8.304], [10.123, 1.825, 10.852], [6.371, 1.012, 7.847], [3.313, 1.758, 9.333], [0.568, 9.525, 6.064], [9.402, 4.231, 11.29], [5.102, 4.394, 9.522], [1.366, 6.309, 11.533], [9.56, 9.828, 8.479], [6.744, 10.108, 10.42], [1.297, 8.131, 5.567], [8.172, 6.219, 10.399], [4.22, 0.558, 9.959], [8.597, 4.931, 5.867], [1.133, 7.233, 16.427], [7.795, 2.392, 9.773], [4.867, 4.938, 12.626], [0.085, 3.268, 6.479], [4.129, 5.852, 20.293], [4.474, 6.512, 12.516], [8.351, 9.051, 7.723], [9.152, 0.88, 8.309], [5.559, 10.349, 7.1], [3.403, 1.356, 14.813], [10.341, 6.794, 11.525], [2.138, 6.81, 7.743], [2.238, 2.23, 10.438], [9.333, 9.46, 10.058], [3.653, 8.93, 13.34], [3.755, 4.022, 13.395], [9.245, 4.48, 8.451], [2.243, 1.184, 8.133], [7.773, 6.522, 7.818], [9.074, 5.775, 11.662], [-0.063, 8.052, 17.157], [9.147, 3.828, 6.943], [1.614, 5.299, 5.684], [4.988, 1.555, 15.132], [8.038, 7.598, 5.482], [1.598, 0.23, 5.731], [6.657, 4.666, 9.078], [1.607, 3.85, 6.489], [4.051, 5.562, 9.001], [10.165, 6.702, 6.847], [6.602, 9.758, 5.96], [8.779, 2.734, 11.037], [1.216, 6.734, 6.408], [1.395, 2.006, 12.839], [2.541, 0.443, 18.583], [5.218, 9.774, 9.905], [2.69, 1.112, 6.564], [3.832, 7.923, 12.074], [0.831, 0.788, 15.126], [8.124, 9.611, 11.162], [4.64, 8.597, 10.855], [1.115, 1.476, 11.316], [8.066, 5.465, 8.999], [0.644, 4.739, 15.455], [8.638, 10.447, 12.48], [8.619, 6.443, 6.445], [5.19, 9.317, 8.332], [2.451, 5.576, 8.755], [8.099, 9.102, 6.111], [5.388, 3.724, 22.419], [3.919, 7.225, 23.807], [2.623, 1.978, 24.182], [2.632, 9.592, 15.862], [5.065, 8.974, 24.232], [7.742, 1.921, 15.949], [9.095, 8.13, 16.249], [7.918, 3.726, 22.229], [0.364, 1.692, 17.699], [6.505, 5.474, 22.71], [1.254, 1.978, 22.707], [7.68, 0.231, 18.033], [1.279, 5.57, 20.639], [9.136, 9.533, 20.014], [1.256, 8.976, 22.704], [0.432, 3.808, 19.828], [10.316, 1.974, 24.233], [1.891, 4.977, 17.134], [4.033, 8.507, 20.005], [2.624, 8.979, 24.179], [2.622, 5.481, 24.181], [3.918, 0.225, 23.809], [7.661, 3.694, 19.993], [4.025, 1.929, 20.809], [3.743, 0.138, 20.122], [1.402, 9.02, 20.525], [7.734, 9.866, 14.852], [6.654, 7.497, 15.306], [5.423, 7.093, 19.285], [2.668, 7.226, 22.222], [1.237, 1.947, 20.572], [5.063, 5.474, 24.232], [3.49, 5.927, 15.772], [7.873, 5.478, 24.186], [6.908, 1.932, 20.674], [7.967, 1.357, 13.883], [0.138, 3.727, 22.42], [7.365, 7.674, 18.473], [0.139, 7.227, 22.419], [10.317, 8.976, 24.232], [9.169, 7.226, 23.812], [5.455, 0.39, 19.103], [5.603, 5.749, 17.696], [3.96, 3.765, 20.159], [4.933, 8.271, 17.431], [7.301, 0.049, 20.047], [3.917, 3.724, 23.81], [7.919, 0.226, 22.228], [9.384, 2.456, 19.923], [7.875, 1.978, 24.187], [7.92, 7.225, 22.228], [6.31, 1.934, 17.637], [2.353, 3.132, 16.314], [6.506, 1.977, 22.712], [6.612, 8.753, 20.617], [5.434, 0.45, 16.313], [9.237, 5.1, 20.144], [2.668, 0.227, 22.223], [5.39, 0.227, 22.42], [9.171, 0.225, 23.811], [0.14, 0.226, 22.416], [1.254, 5.478, 22.706], [2.425, 7.231, 20.146], [5.065, 1.975, 24.237], [6.506, 8.976, 22.709], [2.074, 1.056, 16.615], [5.392, 7.225, 22.419], [9.168, 3.726, 23.814], [7.874, 8.979, 24.185], [3.155, 7.772, 16.522], [2.666, 3.727, 22.226], [10.316, 5.477, 24.234], [8.627, 6.068, 13.193], [6.876, 9.089, 16.668], [8.685, 7.189, 20.058], [5.254, 2.919, 16.095], [5.542, 3.356, 19.039], [6.078, 4.916, 13.712], [2.723, 6.737, 18.227], [7.864, 2.494, 12.312], [1.498, 5.234, 12.737], [2.435, 3.902, 18.902], [9.615, 2.684, 14.421], [10.143, 7.256, 18.578], [5.136, 4.368, 11.153], [5.872, 5.305, 15.754], [1.42, 10.411, 11.61], [8.697, 8.107, 13.869], [0.206, 8.734, 13.852], [0.116, 4.465, 17.948], [0.399, 9.533, 17.67], [2.296, 7.612, 11.651], [6.798, 5.74, 20.415], [1.843, 10.097, 13.714], [7.836, 3.254, 18.051], [7.909, 4.886, 15.921], [0.277, 0.38, 19.371], [1.808, 3.654, 14.085], [7.792, 8.233, 11.972], [9.3, 3.344, 16.321]]}, "run_times": ["melt and quench of 2 cells with the learned potential PET-MAD, 64 runs (172 atoms): 2,159 to 5,336 s each on 4 vCPUs (AMD EPYC, Intel Xeon).", "r²SCAN relaxation, 128 runs (172 atoms): 265 to 5,356 s each on 16 vCPUs (AMD EPYC, Intel Xeon).", "HSE06 single point, 4 runs (172 atoms): 489 to 1,378 s each on 16 vCPUs (AMD EPYC, Intel Xeon)."]}